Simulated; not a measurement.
{"formula": "EuPd2Si2", "space_group": "I4/mmm", "property": "optical response and colour of a metal", "method": {"name": "r²SCAN", "program": "dft", "known_error": "In our tests on 21 metals, its reflectance near 633 nm missed the measured one by 4 percentage points in the median, but by 19 to 28 in copper, TiN and AuAl₂, and in an earlier test by 38 in VN."}, "notes": ["The spectrum is that of independent particles, without local fields or spin–orbit coupling. The free electrons' damping isn't calculated, but taken as 0.1 eV. The transitions between bands are smeared by 0.1 eV, and their lifetimes, which would smooth peaks and dips, are left out.", "A reflectance is a flat surface's at normal incidence, and the colour is that of its mirror reflection in daylight. They and ε are means over polarisations. The film is free-standing and has that mean ε, and the sunlight is AM1.5G. The sphere is far smaller than the wavelength, and a value for a range is a mean over photon energy. The dip is the lowest clear local minimum from 390 to 750 nm, and its place is only rough.", "These are the figures of the magnetic order that is given, and can change much with that order. The plasma energy and colour can be far off if the moments are false. r²SCAN misplaces the f levels of Eu, so the transitions from or to them are unreliable.", "The lowest plasmon is taken as the first energy at which ε₁ rises through zero with an ε₂ under 2, or under 5 if that zero is sharp. The strongest peak of energy loss can lie far higher. Over 8 eV ε₁ often grazes zero, so the plasmon can be many eV wide, and another zero could have counted. Its energy hasn't been tested against measurement.", "The remaining notes are on the crystal's structure and ground state.", "r²SCAN puts Eu's filled 4f levels too high, which narrows the gap of a compound of divalent Eu or closes it, and its volume can be 5% too small. It also binds trivalent Eu too weakly, by about 0.6 eV for each Eu atom beyond its usual error, in our test against measurement.", "r²SCAN can choose the wrong magnetic order in a metal."], "caution": "The crystal's structure or ground state is in some doubt; see the notes after the results.", "structure": {"cell": {"a": 4.231, "c": 9.941}, "sites": [["Eu", "2a", 0, 0, 0], ["Pd", "4d", 0, 0.5, 0.25], ["Si", "4e", 0, 0, 0.3781]], "relaxed_in": "r²SCAN", "starting_structure": "a calculated one from the Materials Project"}, "values": {"unscreened_plasma_energy_of_free_electrons_eV": 4.1, "least_unscreened_plasma_energy_over_polarisations_eV": 3.95, "polarisation_of_plasmon_and_onset": "none, as they are those of the mean ε", "lowest_plasmon_eV": 15.04, "interband_onset_eV": null, "reflectance_percent": {"450 nm": 35, "550 nm": 54, "633 nm": 67, "650 nm": 67}, "permittivity_at_633_nm": {"ε1": -8.8, "ε2": 8.9}, "dip_in_reflectance": {"wavelength_nm": 420, "reflectance_percent": 29}, "interband_ε2": {"0.5 eV": 79, "0.75 eV": 53, "1 eV": 37, "1.25 eV": 20, "1.5 eV": 14, "2 eV": 8.0, "3 eV": 6.4, "5 eV": 6.6}, "plasmonic_quality_−ε1/ε2_at_633_nm": 0.99, "colour_CIELAB": {"L*": 79, "a*": 2, "b*": 21, "C*": 21}, "sunlight_absorbed_by_an_opaque_piece_percent": 37, "daylight_through_a_10_nm_film_percent": 49, "width_of_hyperbolic_range_eV": 0.0, "absorption_of_a_small_sphere_in_water_um2_per_um3": {"400 to 700 nm": 31, "700 to 1350 nm": 5.6}, "mean_interband_ε2_from_800_to_2500_nm": 37}, "ground_state": {"method": "r²SCAN", "program": "dft", "energy_above_hull_meV_per_atom": 0, "magnetic_order": "antiferromagnetic"}, "notes_on_the_results": {"notes": ["The free electrons' plasma energy is 4.10 eV (4.2 across c and 3.9 along c). The mean ε₁ first rises through zero at 2.71 eV, but with an ε₂ of 5.6 that is too damped to count as a plasmon. The lowest zero that is sharp, or has little loss, is the plasmon at 15.04 eV. By axis, the lowest plasmons are: none under 8 eV (a zero at 2.52 eV is too damped) across c and 2.89 eV along c.", "Up to 8 eV, the mean ε₂ of the transitions between bands has a local peak of 7.9 at 4.4 eV. It is already over 1 at 0.3 eV, the lowest energy that is looked at, so no onset is given. A clear window, in which it stays under 1 just above the plasmon, is looked for only where the plasmon lies under 5 eV.", "At 633 nm, by axis, ε is −7.0 + 10i across c and −12 + 6.7i along c. Depending on the polarisation, it reflects 61% across c and 78% along c, a contrast of 18 points by the unrounded values.", "Between 0.5 and 5 eV, a small sphere of it in water absorbs with its most prominent peak at 2.63 eV, where its cross-section for each volume is 50 μm² per μm³ and ε is −3.1 + 3.0i for the polarisation that absorbs most. The sphere's plasmon needs ε₁ near −3.5 and a small ε₂.", "From 6.96 eV to 7.56 eV, ε₁ is negative for one polarisation and positive for another, and that is the widest of several such stretches. But to count as hyperbolic it has to be larger in size than ε₂ in both, and no such range is 0.05 eV wide. Within that stretch it comes nearest at 7.18 eV, where ε is −0.33 + 5.4i across c and 0.47 + 6.4i along c.", "The remaining notes are on the crystal's structure and ground state.", "Learned potentials relaxed some other structures of this formula and put them higher, and DFT didn't calculate them, so one may still be lower."]}, "run_times": {"this_property": ["r²SCAN single point with independent-particle optics (10 atoms, 576 k-points, 97 empty bands, spin-polarised): 17 min on 16 vCPUs (AMD EPYC)."]}}